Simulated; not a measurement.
{"formula": "NaCrVF6", "space_group": "P-31c", "property": "magnetic ground state among collinear orders", "method": {"name": "r²SCAN+U (U = 1 eV on Cr and 1 eV on V)", "program": "dft", "known_error": "On oxides and halides with a U in our tests, it told rightly whether a magnet has a net moment or is an antiferromagnet in 158 of 184, missed measured ordered moments by 0.3 μB on average, and gave an order to 10 of 11 that really have none. Its competing phases and elements may have used any of our builds. Put on one zero, their energies agreed within 0.13 meV per atom in nine of ten, but about one magnetic run in fifty ended in another state."}, "notes": ["The moments are spins alone, and a site's is that within a sphere whose radius is about 0.4 of its atom's shortest bond.", "In our tests on five chlorides and bromides, the gap in r²SCAN with a U was up to 1.5 eV too narrow. We have tested no fluoride, whose gap may be several eV too narrow."], "caution": "Some of these results are doubtful; see the notes after them.", "structure": {"cell": {"a": 5.311, "c": 9.445}, "sites": [["Na", "2b", 0, 0, 0], ["Cr", "2c", "1/3", "2/3", 0.25], ["V", "2d", "2/3", "1/3", 0.25], ["F", "12i", 0.0231, 0.3685, 0.1399]], "relaxed_in": "r²SCAN+U (U = 1 eV on Cr and 1 eV on V)", "starting_structure": "a calculated one from the Alexandria database"}, "values": {"magnetic_order": "ferromagnetic", "kind_of_order_is_decided_in_this_method": false, "net_moment_μB_per_formula_unit": 6.0, "magnetisation_T": 0.61, "site_moments_μB": {"Cr": 2.44, "V": 2.27}, "list_of_orders": [{"order": "parallel spins", "energy_meV_per_magnetic_atom": 0}, {"order": "spins opposed in none of the Cr–V pairs at 3.07 Å, half at 4.72 Å and none at 6.13 Å", "energy_meV_per_magnetic_atom": 0.1}, {"order": "spins opposed in none of the Cr–V pairs at 3.07 Å, all at 4.72 Å and none at 6.13 Å", "energy_meV_per_magnetic_atom": 0.1}, {"order": "spins opposed in 1/3 of the Cr–V pairs at 3.07 Å, none at 4.72 Å and all at 6.13 Å", "energy_meV_per_magnetic_atom": 1.2}, {"order": "spins opposed in all of the Cr–V pairs at 3.07 Å, none at 4.72 Å and all at 6.13 Å", "energy_meV_per_magnetic_atom": 3.3}, {"order": "Cr opposed to V (spins opposed in all of the Cr–V pairs at 3.07 Å, all at 4.72 Å and all at 6.13 Å)", "energy_meV_per_magnetic_atom": 3.5}]}, "ground_state": {"method": "r²SCAN+U", "program": "dft", "energy_above_hull_meV_per_atom": 14}, "notes_on_the_results": {"notes": ["By their coarse meshes of k-points, the list's energies can be several meV off.", "The crystal lies 14 meV per atom above another structure of this formula, one built by analogy with a form of NaMnCrF₆, in space group P321.", "The magnetic order is undecided, since the lowest states are too close to rank with confidence. One of them has opposed spins and no net moment, and the values are for another.", "This is the lowest state found from 16 collinear starts. The list's distances and energies, per Cr or V atom, are from rougher runs with fewer k-points, on the structure relaxed from parallel spins. With the two compared states relaxed and with the full k-points, the best other state (spins opposed in 1/3 of the pairs at 3.07 Å, none at 4.72 Å and all at 6.13 Å) lies within 0.1 meV per Cr or V atom of it. The gap depends on the order: in r²SCAN+U and on the same k-points, another state, with opposed spins and no net moment, has a gap that is 0.05 eV wider. The list leaves out further states, from +1.2 up."]}}